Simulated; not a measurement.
{"formula": "Mg5Ag4Bi", "space_group": "P4/mmm", "property": "electric field gradients and quadrupole couplings", "method": {"name": "r²SCAN", "program": "dft", "known_error": "In our tests on 74 crystals, 83 quadrupole couplings of various elements lay typically 10% from the measured ones, and within 25% four times in five, though small ones can be far off."}, "notes": ["The gradients are for atoms at rest. Vzz is the tensor's principal value of largest size. A coupling is the size of eQVzz/h, for the isotope's tabulated quadrupole moment Q (Stone, IAEA, INDC(NDS)-0833, 2021, and for Bi arXiv:2503.19488). A site's number counts its element's sites in the structure's order. The gradients are calculated with harder PAW data than usual, which can change the gradients at elements other than Bi by about a tenth.", "Spin–orbit coupling is left out, which can move the gradients at and beside Bi. In our tests it moved some heavy elements' by next to nothing, and Bi's in Bi₂Se₃ by over half."], "caution": "Some of these results are doubtful; see the notes after them.", "values": {"sites": {"Mg1": {"Vzz_1e21_V_per_m2": -0.04}, "Mg2": {"Vzz_1e21_V_per_m2": 0.19, "asymmetry": 0.0, "isotope": "25Mg", "quadrupole_coupling_size_MHz": 0.892, "highest_NQR_line_MHz": 0.268}, "Mg3": {"Vzz_1e21_V_per_m2": 0.39, "asymmetry": 0.0, "isotope": "25Mg", "quadrupole_coupling_size_MHz": 1.89, "highest_NQR_line_MHz": 0.567}, "Ag1": {"Vzz_1e21_V_per_m2": null}, "Ag2": {"Vzz_1e21_V_per_m2": 1.42, "asymmetry": 0.0}, "Bi": {"Vzz_1e21_V_per_m2": -16.3, "asymmetry": 0.0, "Vzz_axis": "along c", "isotope": "209Bi", "quadrupole_coupling_size_MHz": 167, "highest_NQR_line_MHz": 27.8}}}, "structure": {"cell": {"a": 3.363, "c": 17.488}, "sites": [["Mg", "1a", 0, 0, 0], ["Mg", "2g", 0, 0, 0.1838], ["Mg", "2g", 0, 0, 0.3666], ["Ag", "2h", 0.5, 0.5, 0.0922], ["Ag", "2h", 0.5, 0.5, 0.2751], ["Bi", "1d", 0.5, 0.5, 0.5]], "relaxed_in": "r²SCAN", "starting_structure": "a calculated one from the Alexandria database"}, "ground_state": {"method": "r²SCAN", "program": "dft", "energy_above_hull_meV_per_atom": 60, "magnetic_order": "none"}, "notes_on_the_results": {"notes": ["In 10²¹ V/m², Vzz comes out as −1.21 (asymmetry 0.00) at Ag1. That isn't given as a value, since it changes much with the k-points.", "At Bi, a coarser mesh of k-points changes the gradient by 10%.", "By Löwdin's projections, Bi's p orbital along the axis of Vzz holds 1.52 electrons, and the two across it 1.21 each on average. These counts move charge from anions to cations, so they compare only between sites with like neighbours, and to about 0.03 electron. In our tests such counts followed large changes of a gradient, but not always those of about 10%.", "At Mg1, Mg2, Mg3 and Ag2, a coarser mesh of k-points may change the gradient by up to a quarter, or by 0.04 × 10²¹ V/m² where it is small.", "At Mg1 the asymmetry comes out as 0.00, and 25Mg's coupling and highest NQR line as 0.185 and 0.055 MHz. Only Vzz is given as a value, and it shows only that the gradient is near zero, since in a metal so small a one may be mostly the k-mesh's noise."]}, "run_times": {"this_property": ["r²SCAN single point with electric field gradients, 2 runs (10 atoms, 800 eV cutoff): 28 s (968 k-points) and 35 s (1,944 k-points) on 16 vCPUs (AMD EPYC).", "r²SCAN single point (10 atoms, 484 k-points): 28 s on 4 vCPUs (AMD EPYC).", "Together these used 19 vCPU-minutes."]}}